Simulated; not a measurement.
{"material": "amorphous Sr₀.₇Al₀.₃O₁.₁₅ on 4H-SiC", "family": "amorphous insulators on GaN and silicon carbide", "design": {"channel": "4H-SiC", "host": "Sr", "guest": "Al", "share": 0.3, "nitrogen": 0}, "what": "one periodic stack of amorphous Sr₀.₇Al₀.₃O₁.₁₅ and 4H-SiC(0001), with two interfaces", "formula": "Al14Sr33C120H24O66Si120", "method": "Quenched from the melt with the learned potential PET-MAD, and partly relaxed in r²SCAN with the channel's inner planes held. The barriers use this stack's line-up, HSE06 edges for the channel, and dielectric-dependent PBE0 edges for the vibrating glass. The channel is two mirrored halves, whose backs are capped with hydrogen and face each other across a gap.", "check_against_measurements": {"summary": "Barriers for holes were compared with 18 photoemission values from three groups, mostly of simple oxides on GaN. A change of insulator within one group's values was 0.63 eV off, against 1.03 eV for predicting no change, but among the metal oxides alone it was hardly better than predicting no change. Barriers for electrons failed the same check (1.6 eV off, no better than no change), and oxynitrides, the interface's own dipole and the other properties are unchecked.", "properties": {"barrier for holes": {"bar": "missed, with an error in a change of 0.63 eV, where 0.5 was allowed and predicting no change gives 1.03", "least_change_taken_as_resolved": "0.65 eV"}}, "failed": {"barrier for electrons": "an error in a change of 1.63 eV, against a bar of 0.50 and 1.60 for predicting no change"}}, "known_limit": "Against 12 measured cases on GaN and SiC, ten of this method's conduction edges were within about 0.8 eV, as often high as low. MgO's was about 3 eV too low, and that of an oxide of Al and Ti 1.5 eV too high. So a change in the barrier for electrons between insulators was no better than predicting none.", "caveats": ["By our own rule, a cell is partly crystallised if its cations' strongest Bragg peak is over half a perfect crystal's. Glassy ones have 0.15 to 0.4 of it, and some lie between.", "The hybrid's gaps of these glasses can miss those of real films by about 2 eV either way. Silica's is 9.9 eV against a measured 8.9 (Afanas'ev and Stesmans, 2000), and MgO's barriers on GaN are 2.3 eV for holes and 0.1 for electrons, against a measured 1.2 and 2.8 (Supardan and colleagues, 2019)."], "quench_ps": 13.8, "partly_crystallised": false, "strongest_bragg_peak_of_the_cations": 0.22, "barriers_ev": {"electrons": 0.119, "holes": 2.027}, "r2scan_gap_at_one_k_point_ev": 1.874, "largest_force_left_ev_angstrom": 0.215, "structure_from_learned_potential": {"lattice_angstrom": [[9.228, 5.328, 0.0], [-9.228, 5.328, 0.0], [0.0, 0.0, 48.86]], "sites_fractional": [["Si", 0.0052, 0.5058, 0.561], ["Si", 0.1664, 0.8354, 0.5622], ["Si", 0.0001, 0.9988, 0.5519], ["Si", 0.1691, 0.3408, 0.5632], ["Si", 0.3369, 0.6765, 0.5638], ["Si", 0.3351, 0.1648, 0.5647], ["Si", 0.5039, 0.504, 0.5632], ["Si", 0.6662, 0.8327, 0.5592], ["Si", 0.5114, 0.0055, 0.5618], ["Si", 0.6737, 0.3351, 0.5617], ["Si", 0.8321, 0.6667, 0.5601], ["Si", 0.839, 0.1649, 0.5606], ["C", 0.1706, 0.6721, 0.5483], ["C", 0.337, 0.0019, 0.5497], ["C", 0.1688, 0.1695, 0.5497], ["C", 0.3368, 0.5049, 0.5503], ["C", 0.5024, 0.8359, 0.5478], ["C", 0.5006, 0.3338, 0.5503], ["C", 0.6662, 0.6657, 0.5473], ["C", 0.8331, 0.9982, 0.5462], ["C", 0.6743, 0.1698, 0.5477], ["C", 0.8367, 0.5035, 0.5478], ["C", 0.0004, 0.8318, 0.5471], ["C", 0.0034, 0.3357, 0.5484], ["Si", 0.1682, 0.6679, 0.5099], ["Si", 0.3347, 0.0006, 0.5105], ["Si", 0.1684, 0.1685, 0.5093], ["Si", 0.3339, 0.5014, 0.5106], ["Si", 0.4992, 0.8332, 0.5096], ["Si", 0.5, 0.3332, 0.5106], ["Si", 0.6654, 0.6653, 0.5092], ["Si", 0.8322, 0.9997, 0.5079], ["Si", 0.6679, 0.1674, 0.5095], ["Si", 0.8335, 0.5001, 0.5095], ["Si", 0.0001, 0.8319, 0.5083], ["Si", 0.0007, 0.3344, 0.5098], ["C", 0.1667, 0.5, 0.4966], ["C", 0.3333, 0.8333, 0.4966], ["C", 0.1667, 1.0, 0.4966], ["C", 0.3333, 0.3333, 0.4966], ["C", 0.5, 0.6667, 0.4966], ["C", 0.5, 0.1667, 0.4966], ["C", 0.6667, 0.5, 0.4966], ["C", 0.8333, 0.8333, 0.4966], ["C", 0.6667, 1.0, 0.4966], ["C", 0.8333, 0.3333, 0.4966], ["C", 0.0, 0.6667, 0.4966], ["C", 0.0, 0.1667, 0.4966], ["Si", 0.1667, 0.5, 0.4578], ["Si", 0.3333, 0.8333, 0.4578], ["Si", 0.1667, 1.0, 0.4578], ["Si", 0.3333, 0.3333, 0.4578], ["Si", 0.5, 0.6667, 0.4578], ["Si", 0.5, 0.1667, 0.4578], ["Si", 0.6667, 0.5, 0.4578], ["Si", 0.8333, 0.8333, 0.4578], ["Si", 0.6667, 1.0, 0.4578], ["Si", 0.8333, 0.3333, 0.4578], ["Si", 0.0, 0.6667, 0.4578], ["Si", 0.0, 0.1667, 0.4578], ["C", 0.1667, 0.6667, 0.4449], ["C", 0.3333, 0.0, 0.4449], ["C", 0.1667, 0.1667, 0.4449], ["C", 0.3333, 0.5, 0.4449], ["C", 0.5, 0.8333, 0.4449], ["C", 0.5, 0.3333, 0.4449], ["C", 0.6667, 0.6667, 0.4449], ["C", 0.8333, 0.0, 0.4449], ["C", 0.6667, 0.1667, 0.4449], ["C", 0.8333, 0.5, 0.4449], ["C", 0.0, 0.8333, 0.4449], ["C", 0.0, 0.3333, 0.4449], ["Si", 0.1667, 0.6667, 0.4063], ["Si", 0.3333, 0.0, 0.4063], ["Si", 0.1667, 0.1667, 0.4063], ["Si", 0.3333, 0.5, 0.4063], ["Si", 0.5, 0.8333, 0.4063], ["Si", 0.5, 0.3333, 0.4063], ["Si", 0.6667, 0.6667, 0.4063], ["Si", 0.8333, 0.0, 0.4063], ["Si", 0.6667, 0.1667, 0.4063], ["Si", 0.8333, 0.5, 0.4063], ["Si", 0.0, 0.8333, 0.4063], ["Si", 0.0, 0.3333, 0.4063], ["C", 1.0, 0.5, 0.3935], ["C", 0.1667, 0.8333, 0.3935], ["C", 0.0, 0.0, 0.3935], ["C", 0.1667, 0.3333, 0.3935], ["C", 0.3333, 0.6667, 0.3935], ["C", 0.3333, 0.1667, 0.3935], ["C", 0.5, 0.5, 0.3935], ["C", 0.6667, 0.8333, 0.3935], ["C", 0.5, 1.0, 0.3935], ["C", 0.6667, 0.3333, 0.3935], ["C", 0.8333, 0.6667, 0.3935], ["C", 0.8333, 0.1667, 0.3935], ["Si", 1.0, 0.5, 0.3547], ["Si", 0.1667, 0.8333, 0.3547], ["Si", 0.0, 0.0, 0.3547], ["Si", 0.1667, 0.3333, 0.3547], ["Si", 0.3333, 0.6667, 0.3547], ["Si", 0.3333, 0.1667, 0.3547], ["Si", 0.5, 0.5, 0.3547], ["Si", 0.6667, 0.8333, 0.3547], ["Si", 0.5, 1.0, 0.3547], ["Si", 0.6667, 0.3333, 0.3547], ["Si", 0.8333, 0.6667, 0.3547], ["Si", 0.8333, 0.1667, 0.3547], ["C", 0.1667, 0.6667, 0.3418], ["C", 0.3333, 0.0, 0.3418], ["C", 0.1667, 0.1667, 0.3418], ["C", 0.3333, 0.5, 0.3418], ["C", 0.5, 0.8333, 0.3418], ["C", 0.5, 0.3333, 0.3418], ["C", 0.6667, 0.6667, 0.3418], ["C", 0.8333, 0.0, 0.3418], ["C", 0.6667, 0.1667, 0.3418], ["C", 0.8333, 0.5, 0.3418], ["C", 0.0, 0.8333, 0.3418], ["C", 0.0, 0.3333, 0.3418], ["H", 0.1667, 0.6667, 0.3199], ["H", 0.3333, 0.0, 0.3199], ["H", 0.1667, 0.1667, 0.3199], ["H", 0.3333, 0.5, 0.3199], ["H", 0.5, 0.8333, 0.3199], ["H", 0.5, 0.3333, 0.3199], ["H", 0.6667, 0.6667, 0.3199], ["H", 0.8333, 0.0, 0.3199], ["H", 0.6667, 0.1667, 0.3199], ["H", 0.8333, 0.5, 0.3199], ["H", 0.0, 0.8333, 0.3199], ["H", 0.0, 0.3333, 0.3199], ["Si", 0.0015, 0.505, 0.9993], ["Si", 0.1692, 0.8384, 0.0011], ["Si", 0.9977, 0.0007, 0.9995], ["Si", 0.1663, 0.3355, 0.9974], ["Si", 0.3337, 0.6681, 1.0], ["Si", 0.3328, 0.1683, 0.9999], ["Si", 0.5005, 0.5037, 0.9994], ["Si", 0.6682, 0.8372, 0.002], ["Si", 0.5011, 0.0011, 0.0003], ["Si", 0.6636, 0.3318, 0.9992], ["Si", 0.8341, 0.6683, 0.9999], ["Si", 0.8328, 0.1697, 0.002], ["C", 0.1678, 0.6692, 0.0127], ["C", 0.3351, 0.0031, 0.0134], ["C", 0.165, 0.1675, 0.0116], ["C", 0.333, 0.5007, 0.0124], ["C", 0.5004, 0.8347, 0.0132], ["C", 0.4998, 0.3365, 0.0122], ["C", 0.668, 0.6693, 0.0127], ["C", 0.834, 0.0021, 0.0138], ["C", 0.6658, 0.1687, 0.0136], ["C", 0.8316, 0.4997, 0.0121], ["C", 0.9995, 0.8356, 0.013], ["C", 0.0014, 0.338, 0.0122], ["Si", 0.1669, 0.6667, 0.0515], ["Si", 0.3337, 0.0006, 0.0517], ["Si", 0.1664, 0.1669, 0.0509], ["Si", 0.3329, 0.4995, 0.0511], ["Si", 0.4999, 0.8335, 0.0518], ["Si", 0.5, 0.3341, 0.0512], ["Si", 0.6669, 0.6669, 0.0516], ["Si", 0.8337, 0.0002, 0.0521], ["Si", 0.6664, 0.1674, 0.0518], ["Si", 0.8329, 0.4995, 0.0512], ["Si", 0.9998, 0.8339, 0.0516], ["Si", 0.0009, 0.3349, 0.0512], ["C", 0.1667, 0.5, 0.0643], ["C", 0.3333, 0.8333, 0.0643], ["C", 0.1667, 1.0, 0.0643], ["C", 0.3333, 0.3333, 0.0643], ["C", 0.5, 0.6667, 0.0643], ["C", 0.5, 0.1667, 0.0643], ["C", 0.6667, 0.5, 0.0643], ["C", 0.8333, 0.8333, 0.0643], ["C", 0.6667, 1.0, 0.0643], ["C", 0.8333, 0.3333, 0.0643], ["C", 0.0, 0.6667, 0.0643], ["C", 0.0, 0.1667, 0.0643], ["Si", 0.1667, 0.5, 0.1031], ["Si", 0.3333, 0.8333, 0.1031], ["Si", 0.1667, 1.0, 0.1031], ["Si", 0.3333, 0.3333, 0.1031], ["Si", 0.5, 0.6667, 0.1031], ["Si", 0.5, 0.1667, 0.1031], ["Si", 0.6667, 0.5, 0.1031], ["Si", 0.8333, 0.8333, 0.1031], ["Si", 0.6667, 1.0, 0.1031], ["Si", 0.8333, 0.3333, 0.1031], ["Si", 0.0, 0.6667, 0.1031], ["Si", 0.0, 0.1667, 0.1031], ["C", 0.1667, 0.6667, 0.116], ["C", 0.3333, 0.0, 0.116], ["C", 0.1667, 0.1667, 0.116], ["C", 0.3333, 0.5, 0.116], ["C", 0.5, 0.8333, 0.116], ["C", 0.5, 0.3333, 0.116], ["C", 0.6667, 0.6667, 0.116], ["C", 0.8333, 0.0, 0.116], ["C", 0.6667, 0.1667, 0.116], ["C", 0.8333, 0.5, 0.116], ["C", 0.0, 0.8333, 0.116], ["C", 0.0, 0.3333, 0.116], ["Si", 0.1667, 0.6667, 0.1546], ["Si", 0.3333, 0.0, 0.1546], ["Si", 0.1667, 0.1667, 0.1546], ["Si", 0.3333, 0.5, 0.1546], ["Si", 0.5, 0.8333, 0.1546], ["Si", 0.5, 0.3333, 0.1546], ["Si", 0.6667, 0.6667, 0.1546], ["Si", 0.8333, 0.0, 0.1546], ["Si", 0.6667, 0.1667, 0.1546], ["Si", 0.8333, 0.5, 0.1546], ["Si", 0.0, 0.8333, 0.1546], ["Si", 0.0, 0.3333, 0.1546], ["C", 1.0, 0.5, 0.1674], ["C", 0.1667, 0.8333, 0.1674], ["C", 0.0, 0.0, 0.1674], ["C", 0.1667, 0.3333, 0.1674], ["C", 0.3333, 0.6667, 0.1674], ["C", 0.3333, 0.1667, 0.1674], ["C", 0.5, 0.5, 0.1674], ["C", 0.6667, 0.8333, 0.1674], ["C", 0.5, 1.0, 0.1674], ["C", 0.6667, 0.3333, 0.1674], ["C", 0.8333, 0.6667, 0.1674], ["C", 0.8333, 0.1667, 0.1674], ["Si", 1.0, 0.5, 0.2061], ["Si", 0.1667, 0.8333, 0.2061], ["Si", 0.0, 0.0, 0.2061], ["Si", 0.1667, 0.3333, 0.2061], ["Si", 0.3333, 0.6667, 0.2061], ["Si", 0.3333, 0.1667, 0.2061], ["Si", 0.5, 0.5, 0.2061], ["Si", 0.6667, 0.8333, 0.2061], ["Si", 0.5, 1.0, 0.2061], ["Si", 0.6667, 0.3333, 0.2061], ["Si", 0.8333, 0.6667, 0.2061], ["Si", 0.8333, 0.1667, 0.2061], ["C", 0.1667, 0.6667, 0.219], ["C", 0.3333, 0.0, 0.219], ["C", 0.1667, 0.1667, 0.219], ["C", 0.3333, 0.5, 0.219], ["C", 0.5, 0.8333, 0.219], ["C", 0.5, 0.3333, 0.219], ["C", 0.6667, 0.6667, 0.219], ["C", 0.8333, 0.0, 0.219], ["C", 0.6667, 0.1667, 0.219], ["C", 0.8333, 0.5, 0.219], ["C", 0.0, 0.8333, 0.219], ["C", 0.0, 0.3333, 0.219], ["H", 0.1667, 0.6667, 0.2409], ["H", 0.3333, 0.0, 0.2409], ["H", 0.1667, 0.1667, 0.2409], ["H", 0.3333, 0.5, 0.2409], ["H", 0.5, 0.8333, 0.2409], ["H", 0.5, 0.3333, 0.2409], ["H", 0.6667, 0.6667, 0.2409], ["H", 0.8333, 0.0, 0.2409], ["H", 0.6667, 0.1667, 0.2409], ["H", 0.8333, 0.5, 0.2409], ["H", 0.0, 0.8333, 0.2409], ["H", 0.0, 0.3333, 0.2409], ["O", 0.6771, 0.3458, 0.7472], ["Sr", 0.8327, 0.3171, 0.795], ["O", 0.9217, 0.1477, 0.6513], ["O", 0.8927, 0.4292, 0.8375], ["Sr", 0.668, 0.327, 0.8638], ["O", 0.1763, 0.9078, 0.7441], ["Sr", 0.3182, 0.0009, 0.8413], ["O", 0.8923, 0.5525, 0.7106], ["O", 0.689, 0.3381, 0.5943], ["O", 0.5876, 0.8133, 0.855], ["O", 0.3435, 0.1637, 0.9665], ["O", 0.8267, 0.6801, 0.5935], ["Sr", 0.0343, 0.6033, 0.8784], ["O", 0.6801, 0.5697, 0.7817], ["O", 0.7358, 0.7699, 0.6423], ["Al", 0.4883, 0.0039, 0.6817], ["Sr", 0.8428, 0.3328, 0.6806], ["O", 0.558, 0.1242, 0.654], ["Al", 0.0119, 0.6879, 0.9521], ["Al", 0.8705, 0.4483, 0.7392], ["O", 0.5366, 0.0139, 0.5943], ["O", 0.6372, 0.9948, 0.6972], ["O", 0.705, 0.0428, 0.8109], ["Sr", 0.8473, 0.3288, 0.9338], ["O", 0.4739, 0.6252, 0.8169], ["Al", 0.6849, 0.6925, 0.6098], ["O", 0.8391, 0.9387, 0.7518], ["Sr", 0.7478, 0.6248, 0.6792], ["Sr", 0.4803, 0.6968, 0.6984], ["O", 0.3892, 0.841, 0.817], ["O", 0.5038, 0.9416, 0.766], ["O", 0.1597, 0.8359, 0.9678], ["O", 0.7801, 0.4493, 0.9024], ["Sr", 0.2347, 0.7315, 0.7667], ["O", 0.0671, 0.5162, 0.6565], ["Sr", 0.1626, 0.3587, 0.7454], ["O", 0.3521, 0.6758, 0.9667], ["O", 0.4448, 0.0985, 0.918], ["Sr", 0.6779, 0.9742, 0.6311], ["O", 0.0179, 0.3429, 0.8982], ["O", 0.6216, 0.5832, 0.7254], ["O", 0.3788, 0.8242, 0.6687], ["Sr", 0.9767, 0.6506, 0.6267], ["O", 0.4399, 0.4931, 0.6687], ["Al", 0.9436, 0.1543, 0.8951], ["O", 0.1416, 0.8375, 0.5948], ["Sr", 0.1707, 0.0064, 0.9303], ["O", 0.8012, 0.0466, 0.919], ["Sr", 0.9771, 0.0555, 0.7947], ["Sr", 0.9094, 0.7531, 0.7413], ["Al", 0.4044, 0.714, 0.8381], ["O", 0.6467, 0.3109, 0.9654], ["O", 0.9606, 0.5619, 0.7678], ["O", 0.5751, 0.0597, 0.8625], ["Sr", 0.8825, 0.6363, 0.8156], ["Sr", 0.0059, 0.9652, 0.8578], ["O", 0.2597, 0.6047, 0.8586], ["Al", 0.6916, 0.0089, 0.8472], ["O", 0.1975, 0.152, 0.8288], ["O", 0.5141, 0.5303, 0.9659], ["Sr", 0.9308, 0.0321, 0.6907], ["O", 0.8468, 0.6683, 0.9663], ["O", 0.0481, 0.3018, 0.7914], ["O", 0.8269, 0.1553, 0.9689], ["O", 0.6443, 0.539, 0.847], ["O", 0.0798, 0.7992, 0.8469], ["Sr", 0.0475, 0.1029, 0.6142], ["Al", 0.4897, 0.1512, 0.9514], ["Sr", 0.4314, 0.3688, 0.8097], ["Sr", 0.277, 0.5211, 0.6324], ["O", 0.4129, 0.347, 0.7578], ["O", 0.8038, 0.8236, 0.8213], ["O", 0.2803, 0.6128, 0.7306], ["Sr", 0.7159, 0.6023, 0.9218], ["O", 0.7609, 0.4605, 0.6516], ["Al", 0.6018, 0.4652, 0.7528], ["O", 0.3419, 0.6965, 0.5967], ["Al", 0.8263, 0.0094, 0.9527], ["O", 0.089, 0.1238, 0.8992], ["Al", 0.6408, 0.6937, 0.837], ["O", 0.6773, 0.8322, 0.5924], ["O", 0.0128, 0.514, 0.5937], ["Sr", 0.3459, 0.9184, 0.6225], ["O", 0.5074, 0.6728, 0.9185], ["Sr", 0.7263, 0.0772, 0.7405], ["O", 0.164, 0.3369, 0.9647], ["O", 0.0334, 0.8641, 0.6928], ["Al", 0.1865, 0.9925, 0.7116], ["Al", 0.506, 0.6824, 0.9531], ["O", 0.4975, 0.1451, 0.8041], ["O", 0.1679, 0.3376, 0.5965], ["Sr", 0.5325, 0.3231, 0.6282], ["Sr", 0.088, 0.3592, 0.8419], ["O", 0.504, 0.009, 0.9671], ["Sr", 0.5247, 0.9207, 0.9053], ["O", 0.8682, 0.0975, 0.8615], ["O", 0.3205, 0.1569, 0.598], ["Sr", 0.4172, 0.1202, 0.7555], ["O", 0.853, 0.1377, 0.5929], ["O", 0.3738, 0.053, 0.7021], ["O", 0.67, 0.8426, 0.9667], ["O", 0.9742, 0.9946, 0.9656], ["Sr", 0.4182, 0.3245, 0.7002], ["Sr", 0.6188, 0.7571, 0.7752], ["Sr", 0.8714, 0.3211, 0.6212], ["O", 0.5275, 0.5279, 0.5975], ["O", 0.018, 0.7399, 0.9186], ["O", 0.0033, 0.5268, 0.9655], ["Sr", 0.2471, 0.4131, 0.921], ["Al", 0.5279, 0.9974, 0.8003], ["O", 0.919, 0.3172, 0.7306], ["Sr", 0.1465, 0.6772, 0.6938], ["O", 0.1732, 0.1528, 0.7133]]}, "structure_after_r2scan": {"lattice_angstrom": [[9.228, 5.328, 0.0], [-9.228, 5.328, 0.0], [0.0, 0.0, 48.86]], "sites_fractional": [["Si", 0.0013, 0.4994, 0.5613], ["Si", 0.1621, 0.8303, 0.562], ["Si", 0.9989, 0.9979, 0.5514], ["Si", 0.1671, 0.3375, 0.5622], ["Si", 0.3351, 0.6747, 0.5633], ["Si", 0.3312, 0.1615, 0.5638], ["Si", 0.4994, 0.5017, 0.5619], ["Si", 0.666, 0.8318, 0.5596], ["Si", 0.5104, 0.0039, 0.5628], ["Si", 0.6674, 0.3338, 0.5616], ["Si", 0.8289, 0.6644, 0.5602], ["Si", 0.8378, 0.164, 0.5604], ["C", 0.1665, 0.6675, 0.5485], ["C", 0.3348, 0.998, 0.5501], ["C", 0.1673, 0.1673, 0.5489], ["C", 0.3339, 0.5035, 0.5495], ["C", 0.5023, 0.8356, 0.5482], ["C", 0.4965, 0.3316, 0.5496], ["C", 0.6647, 0.6649, 0.5472], ["C", 0.8317, 0.9968, 0.5462], ["C", 0.6716, 0.1689, 0.5482], ["C", 0.8342, 0.5011, 0.5482], ["C", 0.9977, 0.8303, 0.5473], ["C", 0.0015, 0.3332, 0.5479], ["Si", 0.1674, 0.667, 0.51], ["Si", 0.3346, 0.9995, 0.5106], ["Si", 0.1679, 0.1679, 0.5089], ["Si", 0.3333, 0.5013, 0.5104], ["Si", 0.4995, 0.8332, 0.5098], ["Si", 0.4992, 0.3326, 0.5104], ["Si", 0.6652, 0.6653, 0.5091], ["Si", 0.8319, 0.9993, 0.5078], ["Si", 0.6676, 0.1674, 0.5098], ["Si", 0.8331, 0.4998, 0.5097], ["Si", 0.9995, 0.8316, 0.5082], ["Si", 0.0003, 0.3341, 0.5096], ["C", 0.1667, 0.5, 0.4966], ["C", 0.3333, 0.8333, 0.4966], ["C", 0.1667, 1.0, 0.4966], ["C", 0.3333, 0.3333, 0.4966], ["C", 0.5, 0.6667, 0.4966], ["C", 0.5, 0.1667, 0.4966], ["C", 0.6667, 0.5, 0.4966], ["C", 0.8333, 0.8333, 0.4966], ["C", 0.6667, 1.0, 0.4966], ["C", 0.8333, 0.3333, 0.4966], ["C", 0.0, 0.6667, 0.4966], ["C", 0.0, 0.1667, 0.4966], ["Si", 0.1667, 0.5, 0.4578], ["Si", 0.3333, 0.8333, 0.4578], ["Si", 0.1667, 1.0, 0.4578], ["Si", 0.3333, 0.3333, 0.4578], ["Si", 0.5, 0.6667, 0.4578], ["Si", 0.5, 0.1667, 0.4578], ["Si", 0.6667, 0.5, 0.4578], ["Si", 0.8333, 0.8333, 0.4578], ["Si", 0.6667, 1.0, 0.4578], ["Si", 0.8333, 0.3333, 0.4578], ["Si", 0.0, 0.6667, 0.4578], ["Si", 0.0, 0.1667, 0.4578], ["C", 0.1667, 0.6667, 0.4449], ["C", 0.3333, 0.0, 0.4449], ["C", 0.1667, 0.1667, 0.4449], ["C", 0.3333, 0.5, 0.4449], ["C", 0.5, 0.8333, 0.4449], ["C", 0.5, 0.3333, 0.4449], ["C", 0.6667, 0.6667, 0.4449], ["C", 0.8333, 0.0, 0.4449], ["C", 0.6667, 0.1667, 0.4449], ["C", 0.8333, 0.5, 0.4449], ["C", 0.0, 0.8333, 0.4449], ["C", 0.0, 0.3333, 0.4449], ["Si", 0.1667, 0.6667, 0.4063], ["Si", 0.3333, 0.0, 0.4063], ["Si", 0.1667, 0.1667, 0.4063], ["Si", 0.3333, 0.5, 0.4063], ["Si", 0.5, 0.8333, 0.4063], ["Si", 0.5, 0.3333, 0.4063], ["Si", 0.6667, 0.6667, 0.4063], ["Si", 0.8333, 0.0, 0.4063], ["Si", 0.6667, 0.1667, 0.4063], ["Si", 0.8333, 0.5, 0.4063], ["Si", 0.0, 0.8333, 0.4063], ["Si", 0.0, 0.3333, 0.4063], ["C", 1.0, 0.5, 0.3935], ["C", 0.1667, 0.8333, 0.3935], ["C", 0.0, 0.0, 0.3935], ["C", 0.1667, 0.3333, 0.3935], ["C", 0.3333, 0.6667, 0.3935], ["C", 0.3333, 0.1667, 0.3935], ["C", 0.5, 0.5, 0.3935], ["C", 0.6667, 0.8333, 0.3935], ["C", 0.5, 1.0, 0.3935], ["C", 0.6667, 0.3333, 0.3935], ["C", 0.8333, 0.6667, 0.3935], ["C", 0.8333, 0.1667, 0.3935], ["Si", 1.0, 0.5, 0.3547], ["Si", 0.1667, 0.8333, 0.3547], ["Si", 0.0, 0.0, 0.3547], ["Si", 0.1667, 0.3333, 0.3547], ["Si", 0.3333, 0.6667, 0.3547], ["Si", 0.3333, 0.1667, 0.3547], ["Si", 0.5, 0.5, 0.3547], ["Si", 0.6667, 0.8333, 0.3547], ["Si", 0.5, 1.0, 0.3547], ["Si", 0.6667, 0.3333, 0.3547], ["Si", 0.8333, 0.6667, 0.3547], ["Si", 0.8333, 0.1667, 0.3547], ["C", 0.1667, 0.6667, 0.3418], ["C", 0.3333, 0.0, 0.3418], ["C", 0.1667, 0.1667, 0.3418], ["C", 0.3333, 0.5, 0.3418], ["C", 0.5, 0.8333, 0.3418], ["C", 0.5, 0.3333, 0.3418], ["C", 0.6667, 0.6667, 0.3418], ["C", 0.8333, 0.0, 0.3418], ["C", 0.6667, 0.1667, 0.3418], ["C", 0.8333, 0.5, 0.3418], ["C", 0.0, 0.8333, 0.3418], ["C", 0.0, 0.3333, 0.3418], ["H", 0.1667, 0.6667, 0.3199], ["H", 0.3333, 0.0, 0.3199], ["H", 0.1667, 0.1667, 0.3199], ["H", 0.3333, 0.5, 0.3199], ["H", 0.5, 0.8333, 0.3199], ["H", 0.5, 0.3333, 0.3199], ["H", 0.6667, 0.6667, 0.3199], ["H", 0.8333, 0.0, 0.3199], ["H", 0.6667, 0.1667, 0.3199], ["H", 0.8333, 0.5, 0.3199], ["H", 0.0, 0.8333, 0.3199], ["H", 0.0, 0.3333, 0.3199], ["Si", 0.0011, 0.501, 0.9992], ["Si", 0.1687, 0.8354, 0.0008], ["Si", 0.9982, 0.9986, 0.9996], ["Si", 0.1661, 0.3333, 0.9972], ["Si", 0.3331, 0.6656, 0.9999], ["Si", 0.3321, 0.1659, 0.9999], ["Si", 0.5001, 0.5005, 0.0001], ["Si", 0.6677, 0.8343, 0.0025], ["Si", 0.5008, 0.9996, 1.0], ["Si", 0.6641, 0.3311, 0.9992], ["Si", 0.8355, 0.6665, 0.9995], ["Si", 0.8326, 0.1667, 0.0019], ["C", 0.1674, 0.6666, 0.0125], ["C", 0.3346, 0.0006, 0.0131], ["C", 0.1652, 0.166, 0.0116], ["C", 0.3326, 0.4987, 0.0125], ["C", 0.4998, 0.8331, 0.013], ["C", 0.4996, 0.3338, 0.0123], ["C", 0.669, 0.667, 0.0127], ["C", 0.8338, 0.9998, 0.0138], ["C", 0.6659, 0.1672, 0.0132], ["C", 0.8321, 0.4981, 0.0119], ["C", 0.9999, 0.8336, 0.0128], ["C", 0.0009, 0.335, 0.0121], ["Si", 0.1668, 0.6662, 0.0514], ["Si", 0.3335, 0.0, 0.0515], ["Si", 0.1664, 0.1666, 0.0508], ["Si", 0.3326, 0.4991, 0.0511], ["Si", 0.4996, 0.8333, 0.0517], ["Si", 0.4998, 0.3334, 0.0513], ["Si", 0.6674, 0.6665, 0.0516], ["Si", 0.8336, 0.9997, 0.0521], ["Si", 0.6662, 0.1671, 0.0516], ["Si", 0.8328, 0.4991, 0.0511], ["Si", 0.9998, 0.8335, 0.0514], ["Si", 0.0007, 0.3344, 0.0511], ["C", 0.1667, 0.5, 0.0643], ["C", 0.3333, 0.8333, 0.0643], ["C", 0.1667, 1.0, 0.0643], ["C", 0.3333, 0.3333, 0.0643], ["C", 0.5, 0.6667, 0.0643], ["C", 0.5, 0.1667, 0.0643], ["C", 0.6667, 0.5, 0.0643], ["C", 0.8333, 0.8333, 0.0643], ["C", 0.6667, 1.0, 0.0643], ["C", 0.8333, 0.3333, 0.0643], ["C", 0.0, 0.6667, 0.0643], ["C", 0.0, 0.1667, 0.0643], ["Si", 0.1667, 0.5, 0.1031], ["Si", 0.3333, 0.8333, 0.1031], ["Si", 0.1667, 1.0, 0.1031], ["Si", 0.3333, 0.3333, 0.1031], ["Si", 0.5, 0.6667, 0.1031], ["Si", 0.5, 0.1667, 0.1031], ["Si", 0.6667, 0.5, 0.1031], ["Si", 0.8333, 0.8333, 0.1031], ["Si", 0.6667, 1.0, 0.1031], ["Si", 0.8333, 0.3333, 0.1031], ["Si", 0.0, 0.6667, 0.1031], ["Si", 0.0, 0.1667, 0.1031], ["C", 0.1667, 0.6667, 0.116], ["C", 0.3333, 0.0, 0.116], ["C", 0.1667, 0.1667, 0.116], ["C", 0.3333, 0.5, 0.116], ["C", 0.5, 0.8333, 0.116], ["C", 0.5, 0.3333, 0.116], ["C", 0.6667, 0.6667, 0.116], ["C", 0.8333, 0.0, 0.116], ["C", 0.6667, 0.1667, 0.116], ["C", 0.8333, 0.5, 0.116], ["C", 0.0, 0.8333, 0.116], ["C", 0.0, 0.3333, 0.116], ["Si", 0.1667, 0.6667, 0.1546], ["Si", 0.3333, 0.0, 0.1546], ["Si", 0.1667, 0.1667, 0.1546], ["Si", 0.3333, 0.5, 0.1546], ["Si", 0.5, 0.8333, 0.1546], ["Si", 0.5, 0.3333, 0.1546], ["Si", 0.6667, 0.6667, 0.1546], ["Si", 0.8333, 0.0, 0.1546], ["Si", 0.6667, 0.1667, 0.1546], ["Si", 0.8333, 0.5, 0.1546], ["Si", 0.0, 0.8333, 0.1546], ["Si", 0.0, 0.3333, 0.1546], ["C", 1.0, 0.5, 0.1674], ["C", 0.1667, 0.8333, 0.1674], ["C", 0.0, 0.0, 0.1674], ["C", 0.1667, 0.3333, 0.1674], ["C", 0.3333, 0.6667, 0.1674], ["C", 0.3333, 0.1667, 0.1674], ["C", 0.5, 0.5, 0.1674], ["C", 0.6667, 0.8333, 0.1674], ["C", 0.5, 1.0, 0.1674], ["C", 0.6667, 0.3333, 0.1674], ["C", 0.8333, 0.6667, 0.1674], ["C", 0.8333, 0.1667, 0.1674], ["Si", 1.0, 0.5, 0.2061], ["Si", 0.1667, 0.8333, 0.2061], ["Si", 0.0, 0.0, 0.2061], ["Si", 0.1667, 0.3333, 0.2061], ["Si", 0.3333, 0.6667, 0.2061], ["Si", 0.3333, 0.1667, 0.2061], ["Si", 0.5, 0.5, 0.2061], ["Si", 0.6667, 0.8333, 0.2061], ["Si", 0.5, 1.0, 0.2061], ["Si", 0.6667, 0.3333, 0.2061], ["Si", 0.8333, 0.6667, 0.2061], ["Si", 0.8333, 0.1667, 0.2061], ["C", 0.1667, 0.6667, 0.219], ["C", 0.3333, 0.0, 0.219], ["C", 0.1667, 0.1667, 0.219], ["C", 0.3333, 0.5, 0.219], ["C", 0.5, 0.8333, 0.219], ["C", 0.5, 0.3333, 0.219], ["C", 0.6667, 0.6667, 0.219], ["C", 0.8333, 0.0, 0.219], ["C", 0.6667, 0.1667, 0.219], ["C", 0.8333, 0.5, 0.219], ["C", 0.0, 0.8333, 0.219], ["C", 0.0, 0.3333, 0.219], ["H", 0.1667, 0.6667, 0.2409], ["H", 0.3333, 0.0, 0.2409], ["H", 0.1667, 0.1667, 0.2409], ["H", 0.3333, 0.5, 0.2409], ["H", 0.5, 0.8333, 0.2409], ["H", 0.5, 0.3333, 0.2409], ["H", 0.6667, 0.6667, 0.2409], ["H", 0.8333, 0.0, 0.2409], ["H", 0.6667, 0.1667, 0.2409], ["H", 0.8333, 0.5, 0.2409], ["H", 0.0, 0.8333, 0.2409], ["H", 0.0, 0.3333, 0.2409], ["O", 0.6523, 0.3143, 0.7473], ["Sr", 0.8366, 0.2667, 0.7949], ["O", 0.8934, 0.1246, 0.6527], ["O", 0.8739, 0.3831, 0.8369], ["Sr", 0.6478, 0.2845, 0.864], ["O", 0.129, 0.9007, 0.7529], ["Sr", 0.2839, 0.9561, 0.8446], ["O", 0.8862, 0.5278, 0.7132], ["O", 0.6699, 0.3371, 0.5943], ["O", 0.5688, 0.7703, 0.8546], ["O", 0.3423, 0.1611, 0.9665], ["O", 0.8191, 0.6735, 0.5939], ["Sr", 0.0105, 0.5695, 0.8768], ["O", 0.6718, 0.5674, 0.7737], ["O", 0.6929, 0.7286, 0.6438], ["Al", 0.4493, 0.9893, 0.6824], ["Sr", 0.8452, 0.3176, 0.6822], ["O", 0.4511, 0.1186, 0.6596], ["Al", 0.0152, 0.6799, 0.9515], ["Al", 0.8489, 0.4143, 0.7413], ["O", 0.5355, 0.014, 0.5957], ["O", 0.6272, 0.0327, 0.6921], ["O", 0.6712, 0.0022, 0.8126], ["Sr", 0.8447, 0.3137, 0.9335], ["O", 0.4422, 0.5814, 0.8174], ["Al", 0.6725, 0.6811, 0.6092], ["O", 0.7998, 0.9075, 0.7456], ["Sr", 0.7522, 0.6042, 0.6805], ["Sr", 0.4415, 0.6306, 0.6939], ["O", 0.361, 0.7995, 0.8188], ["O", 0.4738, 0.9137, 0.7682], ["O", 0.1593, 0.8302, 0.9675], ["O", 0.7697, 0.4267, 0.9013], ["Sr", 0.2113, 0.7014, 0.7684], ["O", 0.0548, 0.512, 0.6578], ["Sr", 0.1585, 0.3371, 0.7456], ["O", 0.3519, 0.6711, 0.9663], ["O", 0.4524, 0.1096, 0.9176], ["Sr", 0.6488, 0.939, 0.634], ["O", 0.0072, 0.3093, 0.8977], ["O", 0.572, 0.5118, 0.7177], ["O", 0.3765, 0.8159, 0.6664], ["Sr", 0.9672, 0.6339, 0.6259], ["O", 0.3788, 0.4331, 0.6636], ["Al", 0.9262, 0.1192, 0.8952], ["O", 0.129, 0.8238, 0.5946], ["Sr", 0.1668, 0.9997, 0.9305], ["O", 0.7873, 0.0291, 0.9201], ["Sr", 0.0064, 0.0188, 0.789], ["Sr", 0.8732, 0.7164, 0.7429], ["Al", 0.3812, 0.6745, 0.8399], ["O", 0.6474, 0.3142, 0.9649], ["O", 0.9415, 0.5197, 0.7704], ["O", 0.5448, 0.0126, 0.8646], ["Sr", 0.849, 0.5835, 0.8137], ["Sr", 0.9603, 0.9101, 0.8565], ["O", 0.2405, 0.5655, 0.8615], ["Al", 0.6639, 0.9665, 0.8487], ["O", 0.1666, 0.0993, 0.8291], ["O", 0.5142, 0.5244, 0.9666], ["Sr", 0.9106, 0.018, 0.695], ["O", 0.8506, 0.6645, 0.9656], ["O", 0.0538, 0.2596, 0.7923], ["O", 0.8256, 0.1484, 0.9689], ["O", 0.6152, 0.488, 0.8433], ["O", 0.0445, 0.752, 0.844], ["Sr", 0.0351, 0.105, 0.6155], ["Al", 0.4893, 0.1531, 0.9516], ["Sr", 0.3923, 0.3219, 0.8113], ["Sr", 0.2488, 0.5133, 0.6297], ["O", 0.3894, 0.3176, 0.761], ["O", 0.7735, 0.7765, 0.819], ["O", 0.2613, 0.5917, 0.7297], ["Sr", 0.683, 0.5488, 0.9265], ["O", 0.7422, 0.431, 0.6524], ["Al", 0.5702, 0.4323, 0.75], ["O", 0.3399, 0.6961, 0.5961], ["Al", 0.8241, 0.0006, 0.9535], ["O", 0.0539, 0.0644, 0.8965], ["Al", 0.6127, 0.647, 0.8359], ["O", 0.6817, 0.832, 0.593], ["O", 0.0011, 0.4923, 0.5944], ["Sr", 0.3341, 0.9386, 0.6216], ["O", 0.5023, 0.6626, 0.9194], ["Sr", 0.679, 0.0462, 0.738], ["O", 0.1637, 0.3355, 0.9645], ["O", 0.0024, 0.838, 0.6977], ["Al", 0.1506, 0.9644, 0.7178], ["Al", 0.5082, 0.6768, 0.954], ["O", 0.4591, 0.1054, 0.8076], ["O", 0.1672, 0.3299, 0.5953], ["Sr", 0.5037, 0.3308, 0.6276], ["Sr", 0.07, 0.3144, 0.8445], ["O", 0.5034, 0.0092, 0.9665], ["Sr", 0.5169, 0.9144, 0.9103], ["O", 0.841, 0.0618, 0.8622], ["O", 0.312, 0.1487, 0.597], ["Sr", 0.3947, 0.0948, 0.7584], ["O", 0.8514, 0.1372, 0.5926], ["O", 0.3252, 0.9851, 0.7092], ["O", 0.6685, 0.8367, 0.9671], ["O", 0.9746, 0.9906, 0.9657], ["Sr", 0.3952, 0.2697, 0.6929], ["Sr", 0.608, 0.7533, 0.7792], ["Sr", 0.829, 0.2977, 0.6208], ["O", 0.5174, 0.5244, 0.5959], ["O", 0.0351, 0.7224, 0.9175], ["O", 0.003, 0.5177, 0.9651], ["Sr", 0.2373, 0.4516, 0.9226], ["Al", 0.4958, 0.9629, 0.803], ["O", 0.8953, 0.2795, 0.7338], ["Sr", 0.1417, 0.6741, 0.6948], ["O", 0.1551, 0.1321, 0.7153]]}, "definitions": "The barrier for holes is the channel's valence edge less the insulator's, and that for electrons is the insulator's conduction edge less the channel's. By our own rule, the glass's valence edge passes over one filled level for every 20 anions, which in oxides usually puts it 0.2 to 0.7 eV under the highest, and with nitrogen can put it further. Its conduction edge passes over up to as many empty levels that are spread over fewer than ten atoms.", "run_times": ["r²SCAN and HSE06 on the channel's crystal (8 atoms): 8 s on 16 vCPUs (Intel Xeon).", "melt, quench and vibrations of the glass with PET-MAD, 6 runs (114 atoms): 2,126 to 2,203 s each on 4 vCPUs (AMD EPYC).", "r²SCAN relaxation of the glass in the DFT code, 6 runs (114 atoms): 162 to 556 s each on 16 vCPUs (AMD EPYC, Intel Xeon).", "levels of the glass in the DFT code, once with HSE06 and twice with dielectric-dependent PBE0, 6 runs (114 atoms): 250 to 429 s each on 16 vCPUs (AMD EPYC).", "melt and quench of the insulator on the channel with PET-MAD, 10 runs (281 atoms): 863 to 1,657 s each on 16 vCPUs (AMD EPYC, Intel Xeon).", "r²SCAN relaxation of the stack in the DFT code, 10 runs (377 atoms): 230 to 572 s each on 16 vCPUs (AMD EPYC, Intel Xeon)."]}